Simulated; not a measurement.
{"formula": "SrPd3As2", "space_group": "C2/m", "property": "relaxed structure and formation energy", "method": {"name": "r²SCAN", "program": "dft", "known_error": "On compounds other than oxides and halides in our tests, it missed measured formation enthalpies by 0.06 eV per atom and volumes by 1.6% on average. Its competing phases and elements may have used any of our builds. Put on one zero, their energies agreed within 0.13 meV per atom in nine of ten, but about one magnetic run in fifty ended in another state."}, "notes": ["A learned potential took the relaxation's first steps, and DFT finished it. No distortion of lower symmetry was looked for, except any that an order of spins or orbitals brings, so the crystal may be unstable against one.", "The hull is built from a list of measured and predicted phases of these elements, in the same method. Most of those were relaxed by a learned potential and then loosely by DFT, which in a few left the potential's cell as it was.", "In our tests the cohesive energies of 22 transition metals missed by 0.4 eV per atom on average, and a compound carries its elements' errors in proportion.", "The states at the Fermi level are averaged over about 0.1 eV.", "A label such as Pd1 counts that element's sites, in the structure's order.", "The formation energy is relative to fcc Sr (ferromagnetic in r²SCAN, unlike the real metal; the moments lower that metal by about 8 meV per Sr atom), fcc Pd (ferromagnetic in r²SCAN, unlike the real metal; the moments lower that metal by about 10 meV per Pd atom) and black As (not its usual form)."], "values": {"formation_energy_eV_per_atom": -0.738, "energy_above_hull_meV_per_atom": 46, "cohesive_energy_eV_per_atom": 4.04, "band_gap_eV": 0.0, "states_at_fermi_level_per_eV_per_atom": 0.47, "unenhanced_sommerfeld_coefficient_mJ_per_K2_per_mol_of_atoms": 1.11, "density_g_per_cm3": 8.06, "volume_Å3_per_atom": 19.11, "magnetic_order": "none", "dimensions_of_bonding": 3, "is_polar": false, "nearest_neighbours_Å": {"Pd–As": 2.47, "Sr–As": 3.21}, "neighbours": {"Sr": "7 As at 3.21 to 3.32 Å and 5 Pd (2 at 3.34, 1 at 3.36 and 2 at 3.45 Å)", "Pd1": "3 As at 2.49 Å and 7 Pd at 2.90 to 3.00 Å", "Pd2": "4 As (1 at 2.50, 1 at 2.53 and 2 at 2.83 Å) and 5 Pd (3 at 2.80 and 2 at 2.90 Å)", "Pd3": "3 As (1 at 2.47 and 2 at 2.54 Å) and 6 Pd at 2.80 to 3.10 Å", "As1": "6 Pd at 2.49 to 2.83 Å and 3 Sr (2 at 3.21 and 1 at 3.23 Å)", "As2": "4 Pd (1 at 2.47, 2 at 2.49 and 1 at 2.53 Å), 1 As at 2.53 Å and 4 Sr (2 at 3.31 and 2 at 3.32 Å)"}, "lowest_mixture_of_other_formulas": [{"formula": "Sr2Pd4As3", "space_group": "I-4m2", "share_of_atoms": 0.562, "formation_energy_eV_per_atom": -0.89, "structure_is_from": "our own calculations"}, {"formula": "Sr2Pd12As7", "space_group": "P-3", "share_of_atoms": 0.438, "formation_energy_eV_per_atom": -0.612, "structure_is_from": "Alexandria"}], "energy_above_that_mixture_meV_per_atom": 30}, "structure": {"cell": {"a": 15.774, "b": 4.171, "c": 7.666, "beta": 114.57}, "sites": [["Sr", "4i", 0.1529, 0, 0.0693], ["Pd", "4i", 0.0483, 0, 0.3713], ["Pd", "4i", 0.3147, 0, 0.5682], ["Pd", "4i", 0.4052, 0, 0.322], ["As", "4i", 0.188, 0, 0.6836], ["As", "4i", 0.4807, 0, 0.8224]], "relaxed_in": "r²SCAN", "before_relaxation": {"source": "a calculated one from the Alexandria database", "space_group": "C2/m", "cell": {"a": 15.94, "b": 4.211, "c": 7.717, "beta": 114.9}, "sites": [["Sr", "4i", 0.1529, 0, 0.0697], ["Pd", "4i", 0.0481, 0, 0.3717], ["Pd", "4i", 0.3143, 0, 0.5686], ["Pd", "4i", 0.4048, 0, 0.3214], ["As", "4i", 0.1882, 0, 0.6847], ["As", "4i", 0.4805, 0, 0.8208]]}}, "notes_on_the_results": {"notes": ["Through its 7 As, Sr shares faces with 3 Sr, edges with 4 Sr and 8 Pd, and corners with 18 Pd. Through its 3 As, Pd1 shares edges with 2 Sr and 2 Pd, and corners with 7 Sr and 7 Pd (Pd–As–Pd 73 to 114°). Through its 4 As, Pd2 shares edges with 3 Sr and 5 Pd, and corners with 7 Sr and 8 Pd (Pd–As–Pd 95 to 138°). Through its 3 As, Pd3 shares edges with 3 Sr and 1 Pd, and corners with 4 Sr and 11 Pd (Pd–As–Pd 73 to 138°).", "The crystal lies 46 meV per atom above another structure of this formula, one from Alexandria in space group C2/m too but with its atoms arranged differently. That structure has a formation energy of −0.784 eV per atom and 18.8 Å³ per atom, and is listed with 18 atoms in its primitive cell. On its own mesh of k-points, that structure's gap is zero in r²SCAN.", "No lower state came from starting with parallel spins."]}, "run_times": {"relaxation_and_ground_state": ["The learned potential PET-MAD, first guess at the structure, which DFT may not use (12 atoms): 11 s on 4 vCPUs (AMD EPYC).", "r²SCAN single point, 2 runs (12 atoms): 25 s (48 k-points, spin-polarised) and 40 s (160 k-points, light settings) on 4 vCPUs (Intel Xeon).", "r²SCAN single point, 3 runs (12 atoms): from 15 s (160 k-points, spin-polarised, light settings) to 25 s (432 k-points) on 16 vCPUs (Intel Xeon), summing to 62 s.", "r²SCAN relaxation (12 atoms, 200 k-points, 6 steps): 27 s on 16 vCPUs (Intel Xeon).", "r²SCAN single point with band energies (12 atoms, 200 k-points, bands at 282 k-points): 20 s on 16 vCPUs (Intel Xeon).", "Together these used 34 vCPU-minutes."]}}